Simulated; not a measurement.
{"formula": "Pd3P2S8", "space_group": "P-3m1", "property": "Raman spectrum", "method": {"name": "harmonic modes at Γ, from force constants by displacements in r²SCAN+rVV10, and Born charges and Raman tensors by perturbation theory in r²SCAN, with Placzek's formula for a powder's areas at 532 nm and 300 K, off resonance", "program": "The DFT code, with our own scripts for the modes, their symmetries and their areas", "known_error": "In our tests on 40 insulators, half of 110 measured Raman lines were met within 1.4%, and nine in ten within 7%; the line of largest area was the one that is measured strongest in 8 of 10 crystals (whose spectra we took from memory), and no efficiency was set against a measured one."}, "notes": ["Strongest means of largest area. Widths aren't calculated, and a narrow line may stand taller.", "Only a few kinds of bond are examined in naming a mode's motion, so it may also stretch others.", "The remaining notes are on the crystal's structure and ground state.", "The gap in r²SCAN+rVV10 is typically 20 to 30% too narrow, by our tests."], "caution": "Some of these results are doubtful; see the notes after them.", "values": {"lines_allowed_by_symmetry": 9, "strongest_line_cm-1": 100, "strongest_line_percent_of_area": 35, "strongest_line_efficiency_1e-9_per_cm_per_sr": 4200, "total_efficiency_1e-9_per_cm_per_sr": 12000, "lines": [{"frequency_cm-1": 100, "symmetry": "Eg", "area_percent_of_strongest": 100, "kinetic_energy_and_motion": "S 87%"}, {"frequency_cm-1": 187, "symmetry": "Eg", "area_percent_of_strongest": 11, "kinetic_energy_and_motion": "S 74%, P 26%; bends PS₄ groups"}, {"frequency_cm-1": 193, "symmetry": "A1g", "area_percent_of_strongest": 67, "kinetic_energy_and_motion": "S 67%, P 33%; shifts PS₄ groups"}, {"frequency_cm-1": 264, "symmetry": "Eg", "area_percent_of_strongest": 4, "kinetic_energy_and_motion": "S 100%; stretches Pd–S"}, {"frequency_cm-1": 311, "symmetry": "A1g", "area_percent_of_strongest": 10, "kinetic_energy_and_motion": "S 94%; bends PS₄ groups"}, {"frequency_cm-1": 314, "symmetry": "Eg", "area_percent_of_strongest": 23, "kinetic_energy_and_motion": "S 97%; bends PS₄ groups"}, {"frequency_cm-1": 412, "symmetry": "A1g", "area_percent_of_strongest": 25, "kinetic_energy_and_motion": "S 99%; stretches P–S symmetrically"}, {"frequency_cm-1": 479, "symmetry": "Eg", "area_percent_of_strongest": "<1", "kinetic_energy_and_motion": "P 59%, S 41%; stretches P–S antisymmetrically"}, {"frequency_cm-1": 717, "symmetry": "A1g", "area_percent_of_strongest": 45, "kinetic_energy_and_motion": "P 60%, S 40%; stretches P–S antisymmetrically"}], "optical_modes_by_where_symmetry_allows_them": {"Raman": "4A1g + 5Eg", "infrared": "5A2u + 7Eu", "neither Raman nor infrared": "2A1u + A2g"}, "mean_electronic_permittivity": 6.45}, "structure": {"cell": {"a": 6.882, "c": 7.242}, "sites": [["Pd", "3e", 0.5, 0, 0], ["P", "2d", "1/3", "2/3", 0.3333], ["S", "2d", "1/3", "2/3", 0.5972], ["S", "6i", 0.1794, 0.8206, 0.1872]], "relaxed_in": "r²SCAN+rVV10", "starting_structure": "a measured one from the Crystallography Open Database"}, "measured": ["The measured highest Raman-active phonon that isn't an LO mode is 720 cm⁻¹, by Raman scattering, on bulk crystals (Wu et al., ACS Applied Nano Materials, 2021).", "A measured frequency includes anharmonicity, which a harmonic one leaves out, and a mode that the measurement doesn't see can lie higher."], "ground_state": {"method": "r²SCAN+rVV10", "program": "dft", "energy_above_hull_meV_per_atom": 0, "magnetic_order": "none"}, "notes_on_the_results": {"notes": ["The line at 193 cm⁻¹ is 67% as strong as the strongest, so the calculation's error could make them change places.", "For the three strongest lines, the sites with at least 15% of the kinetic energy are: S1 (74%) in the Eg line at 100 cm⁻¹; S1 (42%), P (33%) and S2 (25%) in the A1g line at 193 cm⁻¹; P (60%) and S1 (39%) in the A1g line at 717 cm⁻¹. An element's sites are numbered in the structure's order.", "With a least direct gap of only 1.83 eV in r²SCAN+rVV10, the Raman strengths are rough, and in our test a gap of 1.2 eV gave ZnO the wrong strongest line. They grow fast as a gap narrows, so any error in the gap shows in them, and a laser of 2.33 eV that is near the real gap, or above it, gives other strengths, by resonance.", "A separate calculation of its harmonic spectrum, by frozen waves, found no imaginary mode at its own wavevectors."]}, "run_times": {"this_property": ["r²SCAN+rVV10 finite-difference Γ-point phonons with their ground state (13 atoms, 4×4×4 k-mesh): 48 s on 16 vCPUs (AMD EPYC).", "r²SCAN DFPT permittivity and Born charges with their ground state (13 atoms, 4×4×4 k-mesh, further k-points of its own for the field's response): 11 s on 16 vCPUs (AMD EPYC).", "r²SCAN DFPT Raman tensors and χ⁽²⁾ with their ground state (13 atoms, 4×4×4 k-mesh, 5×5×5 k-mesh for the density and further k-points of its own for the field's response): 54 s on 16 vCPUs (AMD EPYC).", "Together these used 30 vCPU-minutes."]}}